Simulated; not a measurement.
{"formula": "La2Ni4AuP3", "space_group": "P-4m2", "property": "plasma frequency and Fermi velocity", "method": {"name": "r²SCAN", "program": "The DFT code and BoltzTraP2 26.3.1", "known_error": "In our tests on 28 metals, its plasma frequencies missed the measured ones by 13% in the median and were mostly too high, most of all in the magnets Fe and FeSn, at 1.7 and 2.6 times the measured."}, "notes": ["BoltzTraP2 interpolated the bands from 798 irreducible k-points. The sums over the Fermi surface are at 300 K, without spin–orbit coupling. The plasma frequency is Drude's, unscreened. All electrons are taken to have one mean free path λ, which isn't calculated. Correlations that make electrons heavier are left out."], "values": {"plasma_frequency_eV": 3.32, "rms_fermi_velocity_1e5_m_per_s": 3.65, "resistivity_times_mean_free_path_1e-16_ohm_m2": 18.0, "lowest_plasma_frequency_eV": 1.83, "highest_plasma_frequency_eV": 3.85, "resistivity_times_mean_free_path_along_best_axis_1e-16_ohm_m2": 13.7, "resistivity_times_mean_free_path_along_worst_axis_1e-16_ohm_m2": 46.6}, "structure": {"cell": {"a": 4.125, "c": 9.491}, "sites": [["La", "2g", 0, 0.5, 0.2406], ["Ni", "1a", 0, 0, 0], ["Ni", "1b", 0.5, 0.5, 0], ["Ni", "2g", 0, 0.5, 0.6393], ["Au", "1c", 0.5, 0.5, 0.5], ["P", "1d", 0, 0, 0.5], ["P", "2g", 0, 0.5, 0.8773]], "relaxed_in": "r²SCAN", "starting_structure": "a calculated one from the Alexandria database"}, "ground_state": {"method": "r²SCAN", "program": "dft", "energy_above_hull_meV_per_atom": 127, "magnetic_order": "none"}, "notes_on_the_results": {"notes": ["The plasma frequency is 3.85 eV in the ab plane and 1.83 along c, with a root mean square of 3.32. On their own k-mesh, these sums have 0.51 states per eV and atom at the Fermi level.", "The resistivity times λ is 13.7 × 10⁻¹⁶ Ω m² in the ab plane and 46.6 along c, with a harmonic mean of 18.0."]}, "run_times": {"this_property": ["r²SCAN single point with band energies (10 atoms, 294 k-points, bands at 56 k-points): 31 s on 4 vCPUs (Intel Xeon).", "r²SCAN single point with band energies, 6 runs (10 atoms, 294 k-points): from 8 s (bands at 126 k-points) to 31 s (bands at 320 k-points) on 16 vCPUs, summing to 2.3 min.", "BoltzTraP2, band interpolation and Boltzmann transport, 4 runs (10 atoms, 7 bands): from 3 s (56 irreducible k-points) to 8 s (798 irreducible k-points) on 4 vCPUs (AMD EPYC), summing to 20 s.", "Together these used 40 vCPU-minutes."]}}